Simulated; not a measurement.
{"formula": "LiBa3Tc2O9", "space_group": "P-3m1", "property": "relaxed structure and formation energy", "method": {"name": "r²SCAN", "program": "dft", "known_error": "On oxides and halides in our tests, it missed measured formation enthalpies by 0.07 eV per atom and volumes by 1% on average. Its competing phases and elements may have used any of our builds. Put on one zero, their energies agreed within 0.13 meV per atom in nine of ten, but about one magnetic run in fifty ended in another state."}, "notes": ["A learned potential took the relaxation's first steps, and DFT finished it. No distortion of lower symmetry was looked for, except any that an order of spins or orbitals brings, so the crystal may be unstable against one.", "The hull is built from a list of measured and predicted phases of these elements, in the same method. Most of those were relaxed by a learned potential and then loosely by DFT, which in a few left the potential's cell as it was.", "In our tests the cohesive energies of 22 transition metals missed by 0.4 eV per atom on average, and a compound carries its elements' errors in proportion.", "The density takes Tc's mass number as 98.", "The states at the Fermi level are averaged over about 0.1 eV.", "A label such as Ba1 counts that element's sites, in the structure's order.", "The formation energy is relative to bcc Li, bcc Ba, hcp Tc and O₂ molecules.", "Our list of phases has no other structure of this formula, so none was compared.", "Technetium has no stable isotope, so this crystal is radioactive.", "Without a U, r²SCAN can turn an insulating oxide or halide with moments into a metal.", "r²SCAN can give a metal moments that are too large, or that the real one lacks, and can choose the wrong order."], "caution": "Some of these results are doubtful; see the notes after them.", "values": {"formation_energy_eV_per_atom": -2.42, "energy_above_hull_meV_per_atom": 0, "cohesive_energy_eV_per_atom": 5.47, "band_gap_eV": 0.0, "states_at_fermi_level_per_eV_per_atom": 0.22, "unenhanced_sommerfeld_coefficient_mJ_per_K2_per_mol_of_atoms": 0.52, "density_g_per_cm3": 6.36, "volume_Å3_per_atom": 13.2, "magnetic_order": "antiferromagnetic", "kind_of_order_is_decided_in_this_method": false, "net_moment_μB_per_formula_unit": 0.0, "dimensions_of_bonding": 3, "is_polar": false, "nearest_neighbours_Å": {"Tc–O": 1.86, "Li–O": 2.17, "Ba–O": 2.83}, "neighbours": {"Li": "6 O at 2.17 Å [LiO₆ octahedron]", "Ba1": "12 O (6 at 2.83 and 6 at 2.85 Å) [BaO₁₂ cuboctahedron]", "Ba2": "12 O (9 at 2.86 and 3 at 2.91 Å) [BaO₁₂ cuboctahedron]", "Tc": "6 O (3 at 1.86 and 3 at 2.04 Å) [TcO₆ octahedron]", "O1": "2 Tc at 2.04 Å (180° apart) and 4 Ba (2 at 2.85 and 2 at 2.91 Å)", "O2": "1 Tc at 1.86 Å, 1 Li at 2.17 Å and 4 Ba (1 at 2.83 and 3 at 2.86 Å)"}, "shortest_distances_of_other_pairs_Å": {"Ba–Tc": 3.44, "Li–Ba": 3.48, "Ba–Ba": 3.98}, "lowest_mixture_of_other_formulas": [{"formula": "LiBa4Tc3O12", "space_group": "P6_3mc", "share_of_atoms": 0.667, "formation_energy_eV_per_atom": -2.414, "structure_is_by_analogy": true}, {"formula": "LiBa2TcO6", "space_group": "Fm-3m", "share_of_atoms": 0.333, "formation_energy_eV_per_atom": -2.407, "structure_is_by_analogy": true}], "energy_above_that_mixture_meV_per_atom": -8}, "structure": {"cell": {"a": 5.704, "c": 7.028}, "sites": [["Li", "1a", 0, 0, 0], ["Ba", "1b", 0, 0, 0.5], ["Ba", "2d", "1/3", "2/3", 0.159], ["Tc", "2d", "1/3", "2/3", 0.6702], ["O", "3f", 0.5, 0, 0.5], ["O", "6i", 0.1764, 0.8236, 0.8171]], "relaxed_in": "r²SCAN", "before_relaxation": {"source": "a calculated one from the Alexandria database", "space_group": "P-3m1", "cell": {"a": 5.764, "c": 7.116}, "sites": [["Li", "1a", 0, 0, 0], ["Ba", "1b", 0, 0, 0.5], ["Ba", "2d", "1/3", "2/3", 0.1563], ["Tc", "2d", "1/3", "2/3", 0.6671], ["O", "3f", 0.5, 0, 0.5], ["O", "6i", 0.1761, 0.8239, 0.8169]]}}, "notes_on_the_results": {"notes": ["Through its 6 O, Li shares faces with 8 Ba, and corners with 6 Tc. Through its 12 O, Ba1 shares faces with 2 Li, 6 Ba and 6 Tc, and corners with 12 Ba. Through its 12 O, Ba2 shares faces with 3 Li, 6 Ba and 5 Tc, and corners with 12 Ba. Through its 6 O, Tc shares faces with 8 Ba, and corners with 3 Li and 3 Tc (Tc–O–Tc 180°).", "The relaxed crystal is itself among the listed phases, one from Alexandria.", "The magnetic order is undecided, since the states that were compared may fill their orbitals differently.", "In its magnetic order, a distortion strains the crystal by up to 0.6% and shifts atoms by up to 0.01 Å, which is averaged out in the structure that is given. Before that averaging, Tc has 6 O at 1.86 to 2.06 Å."]}, "run_times": {"relaxation_and_ground_state": ["The learned potential PET-MAD, first guess at the structure, which DFT may not use (15 atoms): 12 s on 4 vCPUs (AMD EPYC).", "r²SCAN single point, 10 runs (15 atoms): from 5 s (100 k-points, light settings) to 15 s (72 k-points, spin-polarised, light settings) on 4 vCPUs (AMD EPYC), summing to 97 s.", "r²SCAN single point, 10 runs (spin-polarised): from 5 s (30 atoms, 50 k-points, light settings) to 51 s (30 atoms, 288 k-points) on 16 vCPUs, summing to 3.4 min.", "r²SCAN relaxation, 4 runs (spin-polarised, 6 steps): from 10 s (15 atoms, 243 k-points) to 57 s (30 atoms, 96 k-points) on 16 vCPUs, summing to 1.8 min.", "r²SCAN single point with band energies (30 atoms, 288 k-points, bands at 191 k-points, spin-polarised): 2.3 min on 16 vCPUs (Intel Xeon).", "Together these used 2.1 vCPU-hours."]}}